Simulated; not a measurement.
{"film": "amorphous In–Ga–Zn oxide (In:Ga:Zn = 1:1:2)", "defect": "one added H", "series": "Added H atoms in amorphous In–Ga–Zn oxide (In:Ga:Zn = 1:1:2), from site to site", "method": "Plane-wave PAW DFT in our DFT code, at the one k-point (¼, ¼, ¼) and at the film's own fixed lattice. r²SCAN found the structures, with the middle of a smooth cutoff at 330 eV in the searches and then at 540 eV. HSE06, DD-PBE0 and HISS are single points at those structures, at 510 eV. DD-PBE0 has 1/ε∞ = 0.28 of exact exchange, by the film's calculated ε∞, and HISS is a double range-separated hybrid. An even number of electrons was relaxed without spin, and then tested for a lower magnetic state in r²SCAN, but in the hybrids only at saddles with a narrow gap. \"HSE06, relaxed\" is no single point, but has each structure converged again in HSE06. At each charge DFT relaxed starting structures about the site, and for a full shell that stayed there a learned potential proposed more. The lowest form at the site was taken, which needn't be the lowest in the cell. Where hops were searched, it then settled, step by step, into any lower minimum that it reaches with its electrons kept, either over less than 0.2 eV or, if that minimum is no hop away, by a way no higher than its lowest hop. Values are for the settled form unless they say otherwise. H was searched throughout one sphere, of radius 3.5 Å about an O, so its forms lie at different places. At +1 it's a hydroxyl. At −1 it was searched as H⁻ on metal, and separately as a hydroxyl beside two electrons that metals trap within 4.2 Å of the H, and a level takes the lower of those in each method unless it says otherwise. That second search mostly began by drawing two metals together as the O between them made way. It had no learned potential, hops or settling, so how fast its form arises is unknown, and charge 0 wasn't started from it. A hop moves an O or H by over 1.5 Å to another site, or changes what an H is bonded to. It keeps any trapped electrons at every minimum and saddle on its way, and in r²SCAN has a barrier back of at least 0.15 eV. Its barrier is r²SCAN's highest saddle over the start, with no zero-point energy or correction for images. Where it has several, those within 0.1 eV of that one were tested too, and some lower ones, as where its prefactor is large. Its rate adds the waiting time over any of them that lengthens the wait by a quarter or more in some method. An untested one may still be the slowest. A rate is along that one way, and counts no time in any minimum but the start. A hop's end may fall further. A single hop may be undone, so these aren't the activation energies of diffusion. Climbing-image nudged elastic bands (NEBs) ran towards the likeliest neighbouring minima. A saddle was sought at each hump, and any that converged was relaxed down both sides, until saddles, or NEBs with no hump, joined the two ends, or a few rounds had run. The lowest hops found are given, with each sort of end in turn. Rates are from harmonic transition-state theory with quantum modes and no thermal expansion, times Skodje and Truhlar's tunnelling factor for a parabolic barrier. A prefactor is one saddle's rate divided by exp(−barrier/kT), so it includes the zero-point energy, which the barrier leaves out. Every method's rate has r²SCAN's prefactor, in which any other mode within 15 cm⁻¹ of zero counts as 15. The modes are the whole cell's, at the lower cutoff. Structures and charges are r²SCAN's. In, Ga and Zn count as bonded to O within 2.65, 2.35 and 2.5 Å, and to H within 2.45, 2.2 and 2.25. A bond to O is broken or made if it passes that by 0.15 Å on both sides. Coordinates are in Å from the O, the vacant site, the H or the middle of two H.", "film's_making": "The film is modelled by 8 cubic, periodic and stoichiometric cells of 162 atoms, with no surface and no hydrogen of their own. A learned potential cooled each from a melt, at 30 K/ps from 1,900 to 700 K, at no pressure. Most compositions were cooled more slowly, but those like this one then tend to crystallise. r²SCAN relaxed the cells to zero pressure, though a cube keeps a shear stress of about 1 GPa, and aged them: it put a vacancy (neutral, and +2) or a proton at each O, or a hydride beside each metal atom, relaxed, undid that and relaxed again, and kept any form that was over 0.04 eV lower with no O–O or metal–metal bond. A wider search can still find lower ones. A sputtered or ALD film isn't made so, and its structure may differ.", "known_errors": "At 34 sites r²SCAN's search was repeated with twice the effort and another seed. Of their 50 lowest barriers, 37 stayed within 0.05 eV. The rest moved by a median of 24%, and three several-fold, mostly as the defect began in another form. At the full cutoff and with opposite finite differences, 12 hops' r²SCAN prefactors moved by 0.08 of a decade (root mean square; 20%), but the harmonic approximation itself wasn't tested. Converged again in cells eight times as large, in r²SCAN at the lower cutoff, 61 barriers moved by 0.10 eV (root mean square; 12% of their mean), and most where the defect rearranges the film widely. Nine more had saddles whose filled level lay over r²SCAN's conduction edge or within 0.3 eV of it, and at least four of those ionised. Even with their electrons kept at the defect, the nine fell by 25% on average (17% in HSE06 at those structures), and two by over 75%. At the same structures, 31 r²SCAN barriers differed in VASP by 0.05 eV (root mean square; 6%). Against the RPA at the same structures, 36 barriers of defects with H were on average 12% lower in r²SCAN, and 7 to 8% in HSE06 and DD-PBE0, while HISS's scattered by 12%. For 24 of bare vacancies, the root mean square difference was 5% in HSE06 and DD-PBE0, 10% in r²SCAN and 14% in HISS. ", "lab_check": "We found no measurement of single hops in a film, or of H⁻'s, so only H⁺'s long-range diffusion was tested. For H⁺ in crystalline In₂O₃, HSE06's diffusivity at 450 °C was 6 times the measured one, within our bar of 30 times, but its activation energy was 44% (0.21 eV) too high, which misses our bar of 25%. In amorphous InGaZnO₄, HSE06's diffusivity (a geometric mean of eight cells) was off from four measured ones by a factor of 12 (from the logarithms' root mean square), within the bar of 30, being about 12 times too low at 100 °C and 19 times too high at 400. Its activation energy was 54% (0.44 eV) over the slope through those four, which misses the bar of 25%, and the other methods' were 46 to 68% over. The search was widened after the first comparison, in which HSE06 had a factor of 14 and 61%. The four are from one study, by way of a later paper's figure, of films rich in H whose ratio we took to be 1:1:1, and don't lie on one line: deuterium's slope up to 200 °C is 0.89 eV, and H's from 300 °C is 1.29. In crystalline ZnO, where we set no bar as measured slopes disagree, HSE06's diffusivity at 300 °C was about 85 times two measured ones, which traps may lower. Models of films' anneals and transistors' drift that were built on like calculations have missed their tests against measurements.", "cell": {"atoms": "In18 Ga18 Zn36 O90", "side_Å": 12.73, "film's_density_g/cm³": 5.67}, "site": "cell 4, site 85, an O that was chosen at random, apart from its cell's others", "charges": [{"charge": "+1", "start": {"hydrogen_is": "a hydroxyl", "hydrogen": [{"nearest_O_Å": 0.97, "next_O_Å": 2.63, "between_those_O_Å": 3.48, "nearest_O's_metals": "Zn at 2.01 Å (4 O), Zn at 2.08 Å (5 O), In at 2.36 Å (6 O)", "Bader_charge_e": 0.58}]}, "search": "14 relaxations at neighbouring places, 29 NEBs and 42 saddles", "hops": [{"hop": "the proton moves to another O", "saddles_on_the_way": 1, "H_moves_Å": [1.95], "film's_change": {"furthest_move": "O by 0.34 Å"}, "saddle": {"its_unstable_mode_moves_most": "H", "hydrogen": [{"nearest_O_Å": 1.199, "next_O_Å": 1.24, "between_those_O_Å": 2.41, "nearest_O's_metals": "Zn at 1.95 Å (4 O), Zn at 2.08 Å (4 O), Zn at 2.10 Å (4 O)", "Bader_charge_e": 0.6}], "atoms_within_3.5_Å_of_the_moving_H_xyz": "H 0.00 0.00 0.00; O 0.08 0.32 -1.15; O -0.17 0.03 1.23; Zn -0.49 2.02 -0.38; Zn 2.14 0.61 -0.99; Zn -0.71 -1.83 1.46; Ga 1.43 0.59 2.03; Zn -1.61 -0.35 -2.20; O 2.23 1.60 0.72; O 0.99 -2.59 1.03; O -2.61 -1.50 0.86; In -3.12 0.47 0.58; O -2.17 2.28 0.83", "imaginary_wavenumber_cm⁻¹": 803}, "end": {"hydrogen_is": "a hydroxyl", "hydrogen": [{"nearest_O_Å": 0.976, "next_O_Å": 2.17, "between_those_O_Å": 2.89, "nearest_O's_metals": "Ga at 1.96 Å (4 O), Zn at 2.09 Å (4 O), Zn at 2.41 Å (5 O)", "Bader_charge_e": 0.58}]}, "end_over_the_start_eV": {"r²SCAN": 0.39, "HSE06": 0.41, "DD-PBE0": 0.41, "HISS": 0.44, "HSE06, relaxed": 0.4}, "barrier_eV": {"r²SCAN": 0.6, "HSE06": 0.57, "DD-PBE0": 0.6, "HISS": 0.68, "HSE06, relaxed": 0.57}, "barrier's_range_across_methods": {"eV": 0.11, "percent_of_their_mean": 19}, "zero-point_change_eV": -0.12, "rates": {"100 °C": {"prefactor_THz": 980.0, "log10_of_the_rate_per_second": {"r²SCAN": 6.8, "HSE06": 7.3, "DD-PBE0": 6.9, "HISS": 5.8, "HSE06, relaxed": 7.3}, "range_in_decades": 1.5, "H's_rate_over_D's": 4.1}, "250 °C": {"prefactor_THz": 310.0, "log10_of_the_rate_per_second": {"r²SCAN": 8.7, "HSE06": 9.0, "DD-PBE0": 8.7, "HISS": 7.9, "HSE06, relaxed": 9.0}, "range_in_decades": 1.1, "H's_rate_over_D's": 2.9}, "400 °C": {"prefactor_THz": 170.0, "log10_of_the_rate_per_second": {"r²SCAN": 9.7, "HSE06": 10.0, "DD-PBE0": 9.7, "HISS": 9.1, "HSE06, relaxed": 10.0}, "range_in_decades": 0.8, "H's_rate_over_D's": 2.3}}}, {"hop": "the proton moves to another O", "saddles_on_the_way": 1, "H_moves_Å": [1.69], "film's_change": {"furthest_move": "Zn by 0.22 Å"}, "saddle": {"its_unstable_mode_moves_most": "H", "hydrogen": [{"nearest_O_Å": 1.225, "next_O_Å": 1.3, "between_those_O_Å": 2.52, "nearest_O's_metals": "Ga at 1.90 Å (4 O), Zn at 2.02 Å (4 O), Zn at 2.13 Å (4 O)", "Bader_charge_e": 0.61}], "atoms_within_3.5_Å_of_the_moving_H_xyz": "H 0.00 0.00 0.00; O 0.62 -1.05 -0.12; O -0.56 1.17 0.10; Zn 1.24 1.84 0.71; Ga 0.22 -2.27 1.28; Zn -2.53 0.81 -0.55; Zn 0.47 -2.08 -1.85; Zn 2.74 -0.85 -0.07; O 0.00 -1.21 2.74; O 2.80 0.68 1.24; Zn -1.31 2.83 1.46; O -1.54 -2.86 1.21", "imaginary_wavenumber_cm⁻¹": 1153}, "end": {"hydrogen_is": "a hydroxyl", "hydrogen": [{"nearest_O_Å": 0.973, "next_O_Å": 2.58, "between_those_O_Å": 3.53, "nearest_O's_metals": "Ga at 1.96 Å (4 O), Zn at 2.09 Å (4 O), Zn at 2.14 Å (4 O)", "Bader_charge_e": 0.59}]}, "end_over_the_start_eV": {"r²SCAN": 0.15, "HSE06": 0.17, "DD-PBE0": 0.18, "HISS": 0.22, "HSE06, relaxed": 0.18}, "barrier_eV": {"r²SCAN": 0.75, "HSE06": 0.79, "DD-PBE0": 0.84, "HISS": 1.01, "HSE06, relaxed": 0.78}, "barrier's_range_across_methods": {"eV": 0.26, "percent_of_their_mean": 31}, "zero-point_change_eV": -0.19, "rates": {"100 °C": {"prefactor_THz": 23000.0, "log10_of_the_rate_per_second": {"r²SCAN": 6.3, "HSE06": 5.7, "DD-PBE0": 5.0, "HISS": 2.8, "HSE06, relaxed": 5.8}, "range_in_decades": 3.5, "H's_rate_over_D's": 6.6}, "250 °C": {"prefactor_THz": 3700.0, "log10_of_the_rate_per_second": {"r²SCAN": 8.4, "HSE06": 8.0, "DD-PBE0": 7.5, "HISS": 5.9, "HSE06, relaxed": 8.0}, "range_in_decades": 2.5, "H's_rate_over_D's": 3.5}, "400 °C": {"prefactor_THz": 1500.0, "log10_of_the_rate_per_second": {"r²SCAN": 9.6, "HSE06": 9.3, "DD-PBE0": 8.9, "HISS": 7.7, "HSE06, relaxed": 9.3}, "range_in_decades": 1.9, "H's_rate_over_D's": 2.6}}, "notes": ["Its prefactor is unusually large, as the modes are much softer at the saddle. The harmonic rate may be too high."]}, {"hop": "the proton moves to another O", "saddles_on_the_way": 2, "at_the_highest": "H turns on its O", "H_moves_Å": [2.45], "film's_change": {"furthest_move": "Zn by 1.67 Å", "move_over_0.5_Å": "1 Zn and 2 O", "bonds_broken": "2 Zn–O", "bonds_made": "3 Zn–O"}, "saddle": {"its_unstable_mode_moves_most": "H", "hydrogen": [{"nearest_O_Å": 0.977, "next_O_Å": 1.92, "between_those_O_Å": 2.72, "nearest_O's_metals": "Zn at 2.05 Å (4 O), Zn at 2.09 Å (5 O), In at 2.39 Å (6 O)", "Bader_charge_e": 0.56}], "atoms_within_3.5_Å_of_the_moving_H_xyz": "H 0.00 0.00 0.00; O -0.74 -0.09 0.63; O 1.80 0.69 0.02; Zn 0.97 -0.13 1.76; In -1.59 1.29 -1.12; Zn 1.62 -0.45 -1.69; O -0.17 -0.01 -2.43; Zn -1.82 0.82 2.17; O -0.23 2.83 -1.15; O -2.84 -0.43 -1.39; In 1.57 2.80 -0.15; O 2.76 -1.80 -0.69; O -2.61 2.03 0.67; In -1.56 -1.67 -2.56; O 2.33 -1.50 2.08", "imaginary_wavenumber_cm⁻¹": 298}, "end": {"hydrogen_is": "a hydroxyl", "hydrogen": [{"nearest_O_Å": 1.036, "next_O_Å": 1.51, "between_those_O_Å": 2.53, "nearest_O's_metals": "Zn at 2.12 Å (4 O), In at 2.15 Å (6 O), In at 2.21 Å (6 O)", "Bader_charge_e": 0.62}]}, "end_over_the_start_eV": {"r²SCAN": 0.32, "HSE06": 0.37, "DD-PBE0": 0.4, "HISS": 0.56}, "barrier_eV": {"r²SCAN": 0.79, "HSE06": 0.81, "DD-PBE0": 0.83, "HISS": 0.93, "HSE06, relaxed": 0.81}, "barrier's_range_across_methods": {"eV": 0.14, "percent_of_their_mean": 17}, "zero-point_change_eV": -0.06, "rates": {"100 °C": {"prefactor_THz": 35.0, "log10_of_the_rate_per_second": {"r²SCAN": 2.8, "HSE06": 2.5, "DD-PBE0": 2.4, "HISS": 1.0, "HSE06, relaxed": 2.5}, "range_in_decades": 1.9, "H's_rate_over_D's": 1.5}, "250 °C": {"prefactor_THz": 27.0, "log10_of_the_rate_per_second": {"r²SCAN": 5.8, "HSE06": 5.6, "DD-PBE0": 5.5, "HISS": 4.4, "HSE06, relaxed": 5.6}, "range_in_decades": 1.3, "H's_rate_over_D's": 1.4}, "400 °C": {"prefactor_THz": 24.0, "log10_of_the_rate_per_second": {"r²SCAN": 7.4, "HSE06": 7.3, "DD-PBE0": 7.2, "HISS": 6.4, "HSE06, relaxed": 7.3}, "range_in_decades": 1.0, "H's_rate_over_D's": 1.4}}, "notes": ["At the end, relaxing in HSE06 led to another structure, with a move of 0.7 Å, so that has no value."]}]}, {"charge": "−1", "start": {"hydrogen_is": "H on metal", "hydrogen": [{"nearest_O_Å": 2.462, "its_metals": "Zn at 1.67 Å (3 O), Zn at 1.86 Å (5 O), In at 2.15 Å (4 O)", "Bader_charge_e": -0.46}]}, "search": "22 relaxations at neighbouring places, 15 NEBs and 20 saddles", "ionising": "It can give electrons to the conduction band, as it becomes a hydroxyl. In r²SCAN the lowest such way found has its top 0.92 eV over the start. That is only an upper bound, and has no rate, since the band lies well over its true edge at this k-point.", "hops": [{"hop": "H moves among the metals", "saddles_on_the_way": 2, "H_moves_Å": [3.14], "film's_change": {"furthest_move": "Zn by 1.15 Å", "move_over_0.5_Å": "1 Zn", "bonds_broken": "1 Zn–O"}, "saddle": {"its_unstable_mode_moves_most": "H", "hydrogen": [{"nearest_O_Å": 2.483, "its_metals": "Zn at 1.56 Å (2 O)", "Bader_charge_e": -0.35}], "atoms_within_3.5_Å_of_the_moving_H_xyz": "H 0.00 0.00 0.00; Zn -1.41 0.53 -0.40; O 2.09 -1.32 0.26; O 0.94 2.50 0.29; O -1.14 1.86 -1.87; O -2.78 -0.73 -0.18; Zn 1.65 -2.04 -1.45; In 0.18 0.63 -2.98; Ga 1.40 -2.26 1.65; O -0.39 -2.79 1.57; Zn -0.49 -0.22 3.37", "imaginary_wavenumber_cm⁻¹": 257}, "end": {"hydrogen_is": "H on metal", "hydrogen": [{"nearest_O_Å": 2.525, "its_metals": "Zn at 1.62 Å (3 O), In at 2.09 Å (5 O)", "Bader_charge_e": -0.42}]}, "end_over_the_start_eV": {"r²SCAN": 0.24, "HSE06": 0.22, "DD-PBE0": 0.22, "HISS": 0.21, "HSE06, relaxed": 0.22}, "barrier_eV": {"r²SCAN": 0.53, "HSE06": 0.57, "DD-PBE0": 0.58, "HISS": 0.59, "HSE06, relaxed": 0.57}, "barrier's_range_across_methods": {"eV": 0.07, "percent_of_their_mean": 12}, "zero-point_change_eV": -0.05, "rates": {"100 °C": {"prefactor_THz": 110.0, "log10_of_the_rate_per_second": {"r²SCAN": 6.9, "HSE06": 6.3, "DD-PBE0": 6.2, "HISS": 6.0, "HSE06, relaxed": 6.3}, "range_in_decades": 0.9, "H's_rate_over_D's": 1.5}, "250 °C": {"prefactor_THz": 100.0, "log10_of_the_rate_per_second": {"r²SCAN": 8.9, "HSE06": 8.5, "DD-PBE0": 8.4, "HISS": 8.3, "HSE06, relaxed": 8.5}, "range_in_decades": 0.6, "H's_rate_over_D's": 1.4}, "400 °C": {"prefactor_THz": 97.0, "log10_of_the_rate_per_second": {"r²SCAN": 10.0, "HSE06": 9.7, "DD-PBE0": 9.6, "HISS": 9.5, "HSE06, relaxed": 9.7}, "range_in_decades": 0.5, "H's_rate_over_D's": 1.3}}}, {"hop": "from H on metal to a hydroxyl", "saddles_on_the_way": 4, "H_moves_Å": [2.56], "film's_change": {"furthest_move": "O by 1.10 Å", "move_over_0.5_Å": "4 O, 1 In and 1 Zn", "bonds_broken": "1 In–O and 4 Zn–O", "bonds_made": "1 In–O and 3 Zn–O"}, "saddle": {"its_unstable_mode_moves_most": "H", "hydrogen": [{"nearest_O_Å": 1.298, "next_O_Å": 2.81, "between_those_O_Å": 3.06, "nearest_O's_metals": "In at 2.08 Å (5 O), Zn at 2.11 Å (4 O), In at 2.17 Å (5 O)", "Bader_charge_e": 0.03}], "atoms_within_3.5_Å_of_the_moving_H_xyz": "H 0.00 0.00 0.00; O -1.22 0.23 0.37; Zn 1.69 -0.15 0.47; In -0.19 -1.77 -1.21; In -1.33 2.20 -0.32; In -1.01 -0.81 2.25; O -0.41 -2.70 0.67; O -0.15 -0.46 -2.80; O 2.11 1.57 1.27; O 1.01 -0.74 2.65; Zn 0.87 1.14 -2.75; Zn -3.18 -0.03 -0.38; O -2.43 -1.51 -1.50; O -0.69 2.52 -2.27", "imaginary_wavenumber_cm⁻¹": 1255}, "end": {"hydrogen_is": "a hydroxyl", "hydrogen": [{"nearest_O_Å": 1.002, "next_O_Å": 2.78, "between_those_O_Å": 3.17, "nearest_O's_metals": "In at 2.13 Å (5 O), Zn at 2.16 Å (4 O), In at 2.24 Å (5 O)", "Bader_charge_e": 0.43}], "trapped_electrons": {"of_the_highest_filled_level": "Zn with 3 O has 17% (and gains 0.51 e), In with 5 O has 7% (and gains 0.32 e)", "closest_of_those_metals": "Zn–In at 2.91 Å, against 3.33 in the perfect film"}}, "end_over_the_start_eV": {"r²SCAN": 1.17, "HSE06": 1.22, "DD-PBE0": 1.32, "HISS": 1.59}, "barrier_eV": {"r²SCAN": 1.43, "HSE06": 1.53, "DD-PBE0": 1.6, "HISS": 1.84, "HSE06, relaxed": 1.51}, "barrier's_range_across_methods": {"eV": 0.4, "percent_of_their_mean": 25}, "zero-point_change_eV": -0.09, "rates": {"100 °C": {"prefactor_THz": 1800.0, "log10_of_the_rate_per_second": {"HSE06": -5.3, "DD-PBE0": -6.4, "HISS": -9.5, "HSE06, relaxed": -5.1}, "range_in_decades": 4.4, "H's_rate_over_D's": 3.2}, "250 °C": {"prefactor_THz": 690.0, "log10_of_the_rate_per_second": {"HSE06": 0.1, "DD-PBE0": -0.6, "HISS": -2.8, "HSE06, relaxed": 0.3}, "range_in_decades": 3.1, "H's_rate_over_D's": 2.1}, "400 °C": {"prefactor_THz": 460.0, "log10_of_the_rate_per_second": {"HSE06": 3.2, "DD-PBE0": 2.7, "HISS": 0.9, "HSE06, relaxed": 3.4}, "range_in_decades": 2.4, "H's_rate_over_D's": 1.8}}, "notes": ["At the saddle, in r²SCAN, the highest filled level lies over the conduction edge or within 0.3 eV of it, so in a larger cell the band may take its electrons.", "At the end, in r²SCAN and HSE06, the highest filled level lies over the conduction edge or within 0.3 eV of it, so in a larger cell the band may take its electrons.", "At the end, relaxing in HSE06 led to another structure, with a move of 1.1 Å, so that has no value."]}]}], "note_on_the_runs": "A run of rough relaxations has up to four, with the time of all and the steps of the longest.", "run_times": ["rough r²SCAN relaxations of a search, in our DFT code, 10 runs (163 atoms): 104 to 461 s each on 8 vCPUs (AMD EPYC).", "rough r²SCAN bands, with their saddles and descents, in our DFT code, 44 runs (163 atoms): 154 to 2,643 s each on 8 vCPUs (AMD EPYC).", "r²SCAN saddle search and single point, in our DFT code, 6 runs (163 atoms): 205 to 318 s each on 8 vCPUs (AMD EPYC).", "single points in HSE06, DD-PBE0, HISS, with the search for lower states, in our DFT code, 10 runs (163 atoms): 37 to 90 s each on one H200.", "HSE06 saddle search and single point, in our DFT code, 5 runs (163 atoms): 26 to 35 s each on one H200.", "r²SCAN relaxation and single point, in our DFT code, 5 runs (163 atoms): 225 to 261 s each on 8 vCPUs (AMD EPYC, Intel Xeon).", "HSE06 relaxation and single point, in our DFT code, 5 runs (163 atoms): 22 to 39 s each on one H200.", "the whole cell's rough r²SCAN force constants, by finite differences, in our DFT code, 7 runs (163 atoms): 161 to 199 s each on one H200."]}